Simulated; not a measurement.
{"formula": "Ba3SnO", "space_group": "Pm-3m", "property": "surface energy and work function", "of": {"face": "(1 0 0)", "terminations": ["BaSn, with Ba2O at 2.72 Å beneath it as cut", "Ba2O, with BaSn at 2.72 Å beneath it as cut"]}, "method": {"name": "r²SCAN+rVV10 on a slab", "program": "dft", "known_error": "In our r²SCAN tests, work functions were 0.2 eV too low on average and up to 0.7 (37 faces of 16 crystals), and five elements' mean surface energies within 21% of measurement; compounds' are untested."}, "notes": ["The surface stress is rough: in our test on one face of a metal, it went from 0.8 to 1.9 N/m with the mesh and the thickness.", "The cut breaks 13.5 Ba–Sn (3.84 Å) and 3.4 Ba–O (2.72 Å) bonds per nm², for the two new faces together.", "The slab's two sides differ, so its energy and stress are their means, and any pair of numbers is in the order of the terminations.", "The slab is bare and stoichiometric. A learned potential (PET-OMat) chose its cut and starting positions, from which r²SCAN+rVV10 relaxed it, with its middle held. A reconstruction may have been missed, and no other thickness was tried.", "The values leave out spin–orbit coupling."], "caution": "The crystal's structure or ground state is in some doubt; see the notes after the results.", "values": {"mean_surface_energy_J_per_m2": 0.77, "work_function_eV": [2.99, 2.63], "mean_tensile_surface_stress_averaged_over_directions_N_per_m": 0.8, "outer_atoms_move_out_from_slab_middle_A": [{"Ba": 0.12, "Sn": -0.38}, {"Ba": 0.07, "O": -0.14}]}, "structure": {"cell": {"a": 5.436}, "sites": [["Ba", "3c", 0, 0.5, 0.5], ["Sn", "1a", 0, 0, 0], ["O", "1b", 0.5, 0.5, 0.5]], "relaxed_in": "r²SCAN+rVV10", "starting_structure": "a measured one from the Crystallography Open Database", "slab": {"atoms": 15, "thickness_A": 16.3, "surface_cell": {"a": 5.44, "b": 5.44, "gamma": 90.0}}}, "ground_state": {"method": "r²SCAN+rVV10", "program": "dft", "energy_above_hull_meV_per_atom": 0, "magnetic_order": "none"}, "notes_on_the_results": {"notes": ["Another cut of this face gives 0.74 J/m².", "The remaining notes are on the crystal's structure and ground state.", "The ground state's bands, in r²SCAN+rVV10, touch or overlap only slightly, and that functional can close a real gap."]}, "run_times": {"this_property": ["The learned potential PET-OMat, screening and relaxations of candidate slabs, 3 runs (at most 112 atoms): from 45 s (1 face) to 1.9 min (7 faces) on 16 vCPUs (AMD EPYC), summing to 3.5 min.", "r²SCAN+rVV10 relaxation in a fixed cell, 5 runs (cell with vacuum): from 90 s (15 atoms, 49 k-points, 6 steps) to 12 min (30 atoms, 28 k-points, 7 steps) on 16 vCPUs (AMD EPYC), summing to 23 min.", "r²SCAN+rVV10 single point, 7 runs: from 15 s (10 atoms, 600 k-points) to 2.5 min (50 atoms, 40 k-points, cell with vacuum) on 16 vCPUs (AMD EPYC), summing to 8.8 min.", "r²SCAN+rVV10 single point, 3 runs (5 atoms): from 21 s (1,200 k-points) to 51 s (1,360 k-points) on 4 vCPUs (AMD EPYC), summing to 2.0 min.", "Together these used 9.6 vCPU-hours.", "These runs were for 5 cuts of its faces together."]}}